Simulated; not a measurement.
{"step": "C2H2* → CHC* + H*", "face": "TaSi₂(10-12)", "about": "Part of a network of reactions for the thermal atomic layer deposition of TaSi2 on itself. The slab was cut from the crystal at rev-vdW-DF2's lattice (a = 4.800, c = 6.586 Å), and is 7.6 Å thick, with its lowest 52% of atoms held and Si outermost. In rev-vdW-DF2 it had the lowest surface energy of 24 endings of 6 low-index faces that aren't polar, each in its smallest cell, at chemical potentials midway between those of the film's equilibria with its two neighbouring solids. In rev-vdW-DF2's tests of this slab with Cl, CO and an adatom, a finer k-mesh than the energies' moved an energy of adsorption by up to 0.009 eV (0.6%), a wider cell (where the site was the same) by 0.01 eV (0.7%), and more held layers by 0.06 eV (3.8%), where the percentages are of those energies' mean size.", "method": "Plane-wave PAW DFT in our DFT code. rev-vdW-DF2 made the structures and vibrations, from starts that learned potentials proposed, and r²SCAN+rVV10, optB88-vdW and RPBE are single points on those structures. optB88-vdW is close kin to rev-vdW-DF2, so their agreement shows little, and RPBE has no dispersion, so it binds large fragments too weakly. A star marks what is adsorbed. Each fragment is alone in its cell on a clean face, where a film that grows is crowded and rough. Energies are electronic, with no zero-point energy unless they say so. The slab is Ta27Si60, with its lowest 45 atoms held, in a cell of 1.53 nm² by 22.5 Å, with a dipole correction. Its k-mesh is 2×2 shifted for structures and 3×3 shifted for energies, which are extrapolated from a Gaussian smearing of 0.2 eV. Each energy had a search for lower electronic states. rev-vdW-DF2's also tested for a magnet, and the other methods have spin only where it found one. Wavenumbers are with the slab held still, so by the reduced mass the stretch of a bond to one of its atoms is too low, by up to about half where that atom is much the lighter. Reactants and products are each at their lowest found, and apart, from runs that aren't among those timed here. Free molecules and solids were relaxed in rev-vdW-DF2 too, in cells and meshes of their own, and each method has one cutoff for them and the slab. Atoms count as bonded within 1.22 times the sum of their covalent radii plus 0.1 Å, and hollows of different stacking aren't told apart.", "search": "The learned potential PET-MAD began 18 scans and 40 guesses with the bonds half made, and refined the lowest, which it also tried at 24 other places. Another learned potential climbed from 32 copies of the lowest tops. DFT tried 2 of the lowest paths, and a lower one may exist. Moves between sites and conformers are taken to be faster than the step. One calculator jumped between all these structures, which is the likely cause of any warning on its trajectory's energy.", "known_errors": ["Against 15 barriers of small molecules on Ru, Rh, Ir and NiAl, derived from measurements (three are those of functionals that match molecular beams, one of them RPBE), the mean absolute error was 0.41 eV (46% of the mean size) in rev-vdW-DF2, 0.50 (55%) in r²SCAN+rVV10, 0.35 (39%) in optB88-vdW and 0.16 (18%) in RPBE. On average rev-vdW-DF2 put the 7 from the gas 0.56 eV (77%) too low, the 5 splittings on the surface 0.29 eV (31%) too low and the 3 recombinations 0.28 eV (22%) too high. In rev-vdW-DF2, 29 differences between them of over 0.2 eV (0.87 on average) were 58% off, and 86% had the right sign. So rev-vdW-DF2 missed our pass mark (0.2 eV and 25%, with differences under 50% off and 85% right in sign). RPBE met it. Trends between faces are barely tested. No measured case had a halogen, a precursor or a large ligand, or was on Mo or a silicide.", "A random 162 steps were searched again on PET-MAD alone, about three times as hard and from another seed. In rev-vdW-DF2 its top was over 0.1 eV lower (about 14% of a typical barrier) in 24, and that much higher in 11. Only 10 of the lower ones were converged saddles that lead to the products, and those were at most 0.5 eV lower.", "As a test of the program alone, VASP made r²SCAN+rVV10 single points on the same structures for 1099 steps of smaller fragments without spin. Its barriers differed from our DFT code's by a mean 0.004 eV (0.6% of their mean size), and by at most 0.03."], "outcome": "The top is a saddle that was converged on DFT's forces, with a negative curvature along its mode. DFT relaxations from its two sides gave the structures before and after it. Those could stop at 0.05 eV/Å, so either may be a shelf and no true minimum.", "top_above_the_reactants_eV": {"rev-vdW-DF2": 0.88, "r²SCAN+rVV10": 0.98, "optB88-vdW": 0.99, "RPBE": 1.03, "range": "0.15 eV, 15% of their mean size (0.11 eV without RPBE)"}, "top_above_the_free_molecule_eV": {"rev-vdW-DF2": -1.75, "r²SCAN+rVV10": -1.86, "optB88-vdW": -1.58, "RPBE": -0.95, "range": "0.91 eV, 59% of their mean size (0.28 eV without RPBE)", "signs": "agree"}, "reaction_energy_eV": {"rev-vdW-DF2": -0.1, "r²SCAN+rVV10": -0.14, "optB88-vdW": -0.07, "RPBE": 0.05, "range": "0.19 eV, of values near zero (0.07 eV without RPBE)", "signs": "differ, but only by RPBE's"}, "rates": {"about": "By transition-state theory, at kT/h over the highest in free energy of the top and the two sides, with no tunnelling, diffusion or count of equivalent paths. Where two fragments meet, a constant is per site, and is to be multiplied by both coverages. The adsorbate's atoms vibrate harmonically on a rigid slab, with imaginary modes and those under 50 cm⁻¹ raised to that, which understates the entropy of what is loosely bound.", "°C": [200, 300, 400], "forward": {"rev-vdW-DF2_zero_point_change_to_the_top_eV": -0.16, "rev-vdW-DF2_prefactor_over_the_top_at_300_°C_per_s": "7.4e+12", "log10_rate_constant_per_s": {"rev-vdW-DF2": [5.2, 6.6, 7.6], "r²SCAN+rVV10": [4.1, 5.7, 6.8], "optB88-vdW": [4.0, 5.6, 6.8], "RPBE": [3.6, 5.3, 6.4], "range": [1.6, 1.3, 1.2], "range_without_RPBE": [1.2, 1.0, 0.8]}}, "backward": {"rev-vdW-DF2_zero_point_change_to_the_top_eV": -0.06, "rev-vdW-DF2_prefactor_over_the_top_at_300_°C_per_s": "1.1e+13", "log10_rate_constant_per_s": {"rev-vdW-DF2": [3.2, 5.0, 6.2], "r²SCAN+rVV10": [1.7, 3.7, 5.2], "optB88-vdW": [2.3, 4.2, 5.6], "RPBE": [3.1, 4.9, 6.2], "range": [1.5, 1.3, 1.0], "range_without_RPBE": [1.5, 1.3, 1.0]}}, "from_the_gas": {"about": "Of an ideal gas that is trapped at every collision, and then either leaves or takes this step, on 15 sites a nm².", "collisions_per_site_and_s_at_10_Pa": [16000.0, 14000.0, 13000.0], "log10_chance_per_collision": {"rev-vdW-DF2": [0.0, 0.0, 0.0], "r²SCAN+rVV10": [0.0, 0.0, 0.0], "optB88-vdW": [0.0, 0.0, 0.0], "RPBE": [0.0, 0.0, 0.0], "range": [0.0, 0.0, 0.0], "range_without_RPBE": [0.0, 0.0, 0.0]}}}, "in_rev-vdW-DF2": {"apart": {"C2H2*": "C to 1 Si and 1 Ta (×2)", "CHC*": "C to 2 Si and 1 Ta; C to 1 Si and 1 Ta", "H*": "H to 1 Si and 1 Ta"}, "along_the_path": {"before": {"eV_against_the_top_on_the_structures_mesh": -0.28, "parting_C3–H4_Å": 1.15, "bonded": "C to 1 Si and 1 Ta; C to 1 Si and 2 Ta; H to 1 Ta"}, "top": {"eV_against_the_top_on_the_structures_mesh": 0.0, "parting_C3–H4_Å": 1.5, "bonded": "C to 1 Si and 1 Ta; C to 1 Si and 2 Ta; H to 1 Ta"}, "after": {"eV_against_the_top_on_the_structures_mesh": -0.31, "parting_C3–H4_Å": 2.33, "bonded": "C to 1 Si and 1 Ta; C to 1 Si and 2 Ta; H to 1 Si and 1 Ta"}}, "at_the_top": {"bonds_to_the_slab_Å": {"C1–Si(s)": [1.93], "C1–Ta(s)": [2.31], "C3–Si(s)": [1.9], "C3–Ta(s)": [2.25, 2.29], "H4–Ta(s)": [1.87]}, "own_bonds_Å": {"C1–H2": 1.09, "C1–C3": 1.45}, "bader_charge_e": -2.15, "bader_charges_e": {"C1": -0.86, "H2": 0.06, "C3": -1.2, "H4": -0.15}, "work_function_eV": {"clean": 4.94, "with_it": 4.79}, "d_band_centre_of_the_bonded_atoms_when_clean_eV": 0.59, "largest_move_of_a_slab_atom_Å": 0.24, "wavenumbers_cm-1": "931i 324 411 444 536 572 727 745 1096 1100 1536 3039", "structure_Å": "C1 0.00 0.00 0.68; H2 0.43 -0.41 1.60; C3 -1.25 -0.53 0.16; H4 -1.84 0.83 -0.02; Ta(s) 0.36 -1.14 -1.29; Si(s) 0.97 1.36 -0.28; Ta(s) -2.64 0.09 -1.54; Si(s) -1.97 -2.25 -0.20"}}, "notes": ["No barrier was sought between the gas and its adsorbed state."], "run_times": ["a search for a fragment's poses with the learned potential PET-MAD (91 atoms): 197 s on 16 vCPUs (AMD EPYC).", "a search for a step's saddles with the learned potential PET-MAD (91 atoms): 545 s on 16 vCPUs (Intel Xeon).", "rev-vdW-DF2 search for a saddle and its ends in our DFT code, with the learned potential PET-MAD choosing the steps, 2 runs (91 atoms): 401 to 877 s each on 16 vCPUs (AMD EPYC, Intel Xeon).", "rev-vdW-DF2 relaxation of a slab in our DFT code (87 atoms): 36 s on 16 vCPUs (AMD EPYC).", "rev-vdW-DF2 single point on a slab in our DFT code, with a search for lower electronic states, 3 runs (87 to 91 atoms): 24 to 357 s each on 16 vCPUs (AMD EPYC).", "r²SCAN+rVV10 single point on a slab in our DFT code, with a search for lower electronic states, 2 runs (87 to 91 atoms): 109 to 724 s each on 16 vCPUs (AMD EPYC, Intel Xeon).", "optB88-vdW single point on a slab in our DFT code, with a search for lower electronic states, 2 runs (87 to 91 atoms): 45 to 161 s each on 16 vCPUs (AMD EPYC, Intel Xeon).", "RPBE single point on a slab in our DFT code, with a search for lower electronic states, 2 runs (87 to 91 atoms): 39 to 82 s each on 16 vCPUs (AMD EPYC, Intel Xeon).", "searches for saddles and their ends with a learned potential, and not DFT (91 atoms): 5 s on one shared H100.", "rev-vdW-DF2 force constants of an adsorbate by finite differences in our DFT code (91 atoms): 411 s on 16 vCPUs (AMD EPYC)."]}